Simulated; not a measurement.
{"formula": "Al2CrS4", "space_group": "P-1", "property": "electric field gradients and quadrupole couplings", "method": {"name": "r²SCAN", "program": "dft", "known_error": "In our tests on 74 crystals, none a known magnet or with a U, 83 quadrupole couplings lay typically 10% from the measured ones, but small ones can be far off, and in four salts with nearly degenerate d orbitals Fe's Mössbauer splittings were mostly 1.6 to 3 times too large."}, "notes": ["The gradients are for atoms at rest. Vzz is the tensor's principal value of largest size. A coupling is the size of eQVzz/h, for the isotope's tabulated quadrupole moment Q (Stone, IAEA, INDC(NDS)-0833, 2021). A site's number counts its element's sites in the structure's order.", "The gradients are those of the magnetic state, whose order, uneven filling of the orbitals or slight distortion can give a site a gradient or an asymmetry that the structure's symmetry forbids. Where it makes a site's atoms differ, the largest is given. An NQR line leaves out the hyperfine field of that order, which would split it.", "The remaining notes are on the crystal's structure and ground state.", "r²SCAN can choose the wrong magnetic order, or give one to a crystal that really has none."], "caution": "The crystal's structure or ground state is in some doubt; see the notes after the results.", "values": {"sites": {"Al": {"Vzz_1e21_V_per_m2": -0.33, "asymmetry": 0.6, "Vzz_axis": "at 70° to its shortest bond (to S)", "isotope": "27Al", "quadrupole_coupling_size_MHz": 1.15, "highest_NQR_line_MHz": 0.326}, "Cr": {"Vzz_1e21_V_per_m2": -3.31, "asymmetry": 0.2, "isotope": "53Cr", "quadrupole_coupling_size_MHz": 12.0, "highest_NQR_line_MHz": 6.04}, "S1": {"Vzz_1e21_V_per_m2": -2.83, "asymmetry": 0.53, "isotope": "33S", "quadrupole_coupling_size_MHz": 4.75, "highest_NQR_line_MHz": 2.48}, "S2": {"Vzz_1e21_V_per_m2": -2.31, "asymmetry": 0.69, "isotope": "33S", "quadrupole_coupling_size_MHz": 3.88, "highest_NQR_line_MHz": 2.09}}}, "structure": {"cell": {"a": 3.529, "b": 5.975, "c": 6.686, "alpha": 64.12, "beta": 78.97, "gamma": 88.15}, "sites": [["Al", "2i", 0.2506, 0.2504, 0.4719], ["Cr", "1a", 0, 0, 0], ["S", "2i", 0.1648, 0.8117, 0.7391], ["S", "2i", 0.3313, 0.6956, 0.2869]], "relaxed_in": "r²SCAN", "starting_structure": "a calculated one from the Alexandria database"}, "ground_state": {"method": "r²SCAN", "program": "dft", "energy_above_hull_meV_per_atom": 45, "magnetic_order": "antiferromagnetic"}, "notes_on_the_results": {"notes": ["By Löwdin's projections, Al's p orbital along the axis of Vzz holds 0.57 electrons, and the two across it 0.57 each on average. These counts move charge from anions to cations, so they compare only between sites with like neighbours, and to about 0.03 electron. In our tests an imbalance of under 0.2 electron followed the gradient poorly.", "The remaining notes are on the crystal's structure and ground state.", "The crystal's relaxation began in space group C2/m with 7 atoms in the primitive cell, and didn't keep that symmetry.", "Another structure of this formula, one from the Materials Project in space group Imma, lies 11 meV per atom below the crystal.", "Against the structure on which the magnetic orders were first compared, the lowest one's relaxation strains the crystal by up to 6.0% and shifts atoms by up to 0.12 Å.", "Without a U, the gap in r²SCAN of a compound with moments on an open d shell can be several times too narrow."]}, "run_times": {"this_property": ["r²SCAN single point with electric field gradients (14 atoms, 180 k-points, spin-polarised): 11 s on 16 vCPUs (AMD EPYC).", "r²SCAN single point (14 atoms, 180 k-points, spin-polarised): 19 s on 16 vCPUs (AMD EPYC).", "Together these used 8.0 vCPU-minutes."]}}